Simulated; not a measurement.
{"material": "amorphous Ba₀.₇Sc₀.₃O₁.₁₅ on 4H-SiC", "family": "amorphous insulators on GaN and silicon carbide", "design": {"channel": "4H-SiC", "host": "Ba", "guest": "Sc", "share": 0.3, "nitrogen": 0}, "what": "one periodic stack of amorphous Ba₀.₇Sc₀.₃O₁.₁₅ and 4H-SiC(0001), with two interfaces", "formula": "Ba28Sc12C120H24O58Si120", "method": "Quenched from the melt with the learned potential PET-MAD, and partly relaxed in r²SCAN with the channel's inner planes held. The barriers use this stack's line-up, HSE06 edges for the channel, and dielectric-dependent PBE0 edges for the vibrating glass. The channel is two mirrored halves, whose backs are capped with hydrogen and face each other across a gap.", "check_against_measurements": {"summary": "Barriers for holes were compared with 18 photoemission values from three groups, mostly of simple oxides on GaN. A change of insulator within one group's values was 0.63 eV off, against 1.03 eV for predicting no change, but among the metal oxides alone it was hardly better than predicting no change. Barriers for electrons failed the same check (1.6 eV off, no better than no change), and oxynitrides, the interface's own dipole and the other properties are unchecked.", "properties": {"barrier for holes": {"bar": "missed, with an error in a change of 0.63 eV, where 0.5 was allowed and predicting no change gives 1.03", "least_change_taken_as_resolved": "0.65 eV"}}, "failed": {"barrier for electrons": "an error in a change of 1.63 eV, against a bar of 0.50 and 1.60 for predicting no change"}}, "known_limit": "Against 12 measured cases on GaN and SiC, ten of this method's conduction edges were within about 0.8 eV, as often high as low. MgO's was about 3 eV too low, and that of an oxide of Al and Ti 1.5 eV too high. So a change in the barrier for electrons between insulators was no better than predicting none.", "caveats": ["By our own rule, a cell is partly crystallised if its cations' strongest Bragg peak is over half a perfect crystal's. Glassy ones have 0.15 to 0.4 of it, and some lie between.", "The hybrid's gaps of these glasses can miss those of real films by about 2 eV either way. Silica's is 9.9 eV against a measured 8.9 (Afanas'ev and Stesmans, 2000), and MgO's barriers on GaN are 2.3 eV for holes and 0.1 for electrons, against a measured 1.2 and 2.8 (Supardan and colleagues, 2019)."], "quench_ps": 13.8, "partly_crystallised": false, "strongest_bragg_peak_of_the_cations": 0.257, "barriers_ev": {"electrons": -0.283, "holes": 1.605}, "r2scan_gap_at_one_k_point_ev": 0.992, "largest_force_left_ev_angstrom": 0.087, "structure_from_learned_potential": {"lattice_angstrom": [[9.228, 5.328, 0.0], [-9.228, 5.328, 0.0], [0.0, 0.0, 50.712]], "sites_fractional": [["Si", 0.0071, 0.5034, 0.541], ["Si", 0.1702, 0.8356, 0.5404], ["Si", 0.0038, 0.9997, 0.5418], ["Si", 0.1701, 0.3358, 0.5424], ["Si", 0.3352, 0.6675, 0.5419], ["Si", 0.3328, 0.1703, 0.5424], ["Si", 0.5077, 0.5012, 0.5416], ["Si", 0.669, 0.8338, 0.5308], ["Si", 0.5049, 0.0046, 0.5414], ["Si", 0.6723, 0.3379, 0.5415], ["Si", 0.8404, 0.6735, 0.5405], ["Si", 0.837, 0.1744, 0.5424], ["C", 0.1717, 0.6692, 0.5281], ["C", 0.3372, 0.0034, 0.5289], ["C", 0.1663, 0.1676, 0.5287], ["C", 0.3394, 0.5029, 0.5294], ["C", 0.501, 0.8345, 0.5281], ["C", 0.5034, 0.3345, 0.5288], ["C", 0.6713, 0.6673, 0.5272], ["C", 0.8365, 0.0043, 0.5292], ["C", 0.6708, 0.1704, 0.5286], ["C", 0.8386, 0.5049, 0.5287], ["C", 0.0041, 0.8366, 0.5276], ["C", 0.0029, 0.3351, 0.5285], ["Si", 0.1671, 0.6665, 0.491], ["Si", 0.3341, 0.0014, 0.4914], ["Si", 0.1669, 0.1668, 0.4915], ["Si", 0.3337, 0.4997, 0.4916], ["Si", 0.4985, 0.8332, 0.4901], ["Si", 0.4999, 0.3328, 0.4914], ["Si", 0.667, 0.6652, 0.4897], ["Si", 0.8354, 0.0025, 0.4904], ["Si", 0.6674, 0.1681, 0.4913], ["Si", 0.8345, 0.5007, 0.4912], ["Si", 0.0014, 0.8341, 0.4908], ["Si", 0.0003, 0.3337, 0.4913], ["C", 0.1667, 0.5, 0.4784], ["C", 0.3333, 0.8333, 0.4784], ["C", 0.1667, 1.0, 0.4784], ["C", 0.3333, 0.3333, 0.4784], ["C", 0.5, 0.6667, 0.4784], ["C", 0.5, 0.1667, 0.4784], ["C", 0.6667, 0.5, 0.4784], ["C", 0.8333, 0.8333, 0.4784], ["C", 0.6667, 1.0, 0.4784], ["C", 0.8333, 0.3333, 0.4784], ["C", 0.0, 0.6667, 0.4784], ["C", 0.0, 0.1667, 0.4784], ["Si", 0.1667, 0.5, 0.4411], ["Si", 0.3333, 0.8333, 0.4411], ["Si", 0.1667, 1.0, 0.4411], ["Si", 0.3333, 0.3333, 0.4411], ["Si", 0.5, 0.6667, 0.4411], ["Si", 0.5, 0.1667, 0.4411], ["Si", 0.6667, 0.5, 0.4411], ["Si", 0.8333, 0.8333, 0.4411], ["Si", 0.6667, 1.0, 0.4411], ["Si", 0.8333, 0.3333, 0.4411], ["Si", 0.0, 0.6667, 0.4411], ["Si", 0.0, 0.1667, 0.4411], ["C", 0.1667, 0.6667, 0.4287], ["C", 0.3333, 0.0, 0.4287], ["C", 0.1667, 0.1667, 0.4287], ["C", 0.3333, 0.5, 0.4287], ["C", 0.5, 0.8333, 0.4287], ["C", 0.5, 0.3333, 0.4287], ["C", 0.6667, 0.6667, 0.4287], ["C", 0.8333, 0.0, 0.4287], ["C", 0.6667, 0.1667, 0.4287], ["C", 0.8333, 0.5, 0.4287], ["C", 0.0, 0.8333, 0.4287], ["C", 0.0, 0.3333, 0.4287], ["Si", 0.1667, 0.6667, 0.3914], ["Si", 0.3333, 0.0, 0.3914], ["Si", 0.1667, 0.1667, 0.3914], ["Si", 0.3333, 0.5, 0.3914], ["Si", 0.5, 0.8333, 0.3914], ["Si", 0.5, 0.3333, 0.3914], ["Si", 0.6667, 0.6667, 0.3914], ["Si", 0.8333, 0.0, 0.3914], ["Si", 0.6667, 0.1667, 0.3914], ["Si", 0.8333, 0.5, 0.3914], ["Si", 0.0, 0.8333, 0.3914], ["Si", 0.0, 0.3333, 0.3914], ["C", 1.0, 0.5, 0.3791], ["C", 0.1667, 0.8333, 0.3791], ["C", 0.0, 0.0, 0.3791], ["C", 0.1667, 0.3333, 0.3791], ["C", 0.3333, 0.6667, 0.3791], ["C", 0.3333, 0.1667, 0.3791], ["C", 0.5, 0.5, 0.3791], ["C", 0.6667, 0.8333, 0.3791], ["C", 0.5, 1.0, 0.3791], ["C", 0.6667, 0.3333, 0.3791], ["C", 0.8333, 0.6667, 0.3791], ["C", 0.8333, 0.1667, 0.3791], ["Si", 1.0, 0.5, 0.3418], ["Si", 0.1667, 0.8333, 0.3418], ["Si", 0.0, 0.0, 0.3418], ["Si", 0.1667, 0.3333, 0.3418], ["Si", 0.3333, 0.6667, 0.3418], ["Si", 0.3333, 0.1667, 0.3418], ["Si", 0.5, 0.5, 0.3418], ["Si", 0.6667, 0.8333, 0.3418], ["Si", 0.5, 1.0, 0.3418], ["Si", 0.6667, 0.3333, 0.3418], ["Si", 0.8333, 0.6667, 0.3418], ["Si", 0.8333, 0.1667, 0.3418], ["C", 0.1667, 0.6667, 0.3294], ["C", 0.3333, 0.0, 0.3294], ["C", 0.1667, 0.1667, 0.3294], ["C", 0.3333, 0.5, 0.3294], ["C", 0.5, 0.8333, 0.3294], ["C", 0.5, 0.3333, 0.3294], ["C", 0.6667, 0.6667, 0.3294], ["C", 0.8333, 0.0, 0.3294], ["C", 0.6667, 0.1667, 0.3294], ["C", 0.8333, 0.5, 0.3294], ["C", 0.0, 0.8333, 0.3294], ["C", 0.0, 0.3333, 0.3294], ["H", 0.1667, 0.6667, 0.3083], ["H", 0.3333, 0.0, 0.3083], ["H", 0.1667, 0.1667, 0.3083], ["H", 0.3333, 0.5, 0.3083], ["H", 0.5, 0.8333, 0.3083], ["H", 0.5, 0.3333, 0.3083], ["H", 0.6667, 0.6667, 0.3083], ["H", 0.8333, 0.0, 0.3083], ["H", 0.6667, 0.1667, 0.3083], ["H", 0.8333, 0.5, 0.3083], ["H", 0.0, 0.8333, 0.3083], ["H", 0.0, 0.3333, 0.3083], ["Si", 0.9997, 0.501, 0.9993], ["Si", 0.1635, 0.8294, 0.9985], ["Si", 0.0019, 0.0017, 0.9984], ["Si", 0.1669, 0.3327, 0.011], ["Si", 0.3281, 0.6649, 0.9992], ["Si", 0.337, 0.1744, 0.9977], ["Si", 0.4976, 0.5005, 0.9995], ["Si", 0.6679, 0.8328, 0.9997], ["Si", 0.4987, 0.0014, 0.999], ["Si", 0.6665, 0.3339, 0.9993], ["Si", 0.8318, 0.6648, 0.9987], ["Si", 0.8338, 0.1627, 0.9999], ["C", 0.1651, 0.6656, 0.0124], ["C", 0.3312, 0.0016, 0.0107], ["C", 0.168, 0.1658, 0.0129], ["C", 0.333, 0.5022, 0.0132], ["C", 0.4981, 0.8322, 0.0115], ["C", 0.5006, 0.3356, 0.0122], ["C", 0.6661, 0.6659, 0.0119], ["C", 0.8345, 0.9984, 0.0124], ["C", 0.6671, 0.1662, 0.0118], ["C", 0.8336, 0.4999, 0.0121], ["C", 0.9988, 0.8331, 0.0113], ["C", 0.9988, 0.3334, 0.0129], ["Si", 0.1664, 0.6673, 0.0494], ["Si", 0.3332, 0.0004, 0.0486], ["Si", 0.1671, 0.1647, 0.0505], ["Si", 0.3349, 0.5021, 0.0508], ["Si", 0.4996, 0.8337, 0.0491], ["Si", 0.5006, 0.3336, 0.0492], ["Si", 0.6673, 0.6665, 0.0492], ["Si", 0.833, 0.9988, 0.0494], ["Si", 0.6661, 0.166, 0.0492], ["Si", 0.8334, 0.5006, 0.0492], ["Si", 0.9993, 0.8328, 0.0489], ["Si", 0.9982, 0.3336, 0.0507], ["C", 0.1667, 0.5, 0.062], ["C", 0.3333, 0.8333, 0.062], ["C", 0.1667, 1.0, 0.062], ["C", 0.3333, 0.3333, 0.062], ["C", 0.5, 0.6667, 0.062], ["C", 0.5, 0.1667, 0.062], ["C", 0.6667, 0.5, 0.062], ["C", 0.8333, 0.8333, 0.062], ["C", 0.6667, 1.0, 0.062], ["C", 0.8333, 0.3333, 0.062], ["C", 0.0, 0.6667, 0.062], ["C", 0.0, 0.1667, 0.062], ["Si", 0.1667, 0.5, 0.0993], ["Si", 0.3333, 0.8333, 0.0993], ["Si", 0.1667, 1.0, 0.0993], ["Si", 0.3333, 0.3333, 0.0993], ["Si", 0.5, 0.6667, 0.0993], ["Si", 0.5, 0.1667, 0.0993], ["Si", 0.6667, 0.5, 0.0993], ["Si", 0.8333, 0.8333, 0.0993], ["Si", 0.6667, 1.0, 0.0993], ["Si", 0.8333, 0.3333, 0.0993], ["Si", 0.0, 0.6667, 0.0993], ["Si", 0.0, 0.1667, 0.0993], ["C", 0.1667, 0.6667, 0.1117], ["C", 0.3333, 0.0, 0.1117], ["C", 0.1667, 0.1667, 0.1117], ["C", 0.3333, 0.5, 0.1117], ["C", 0.5, 0.8333, 0.1117], ["C", 0.5, 0.3333, 0.1117], ["C", 0.6667, 0.6667, 0.1117], ["C", 0.8333, 0.0, 0.1117], ["C", 0.6667, 0.1667, 0.1117], ["C", 0.8333, 0.5, 0.1117], ["C", 0.0, 0.8333, 0.1117], ["C", 0.0, 0.3333, 0.1117], ["Si", 0.1667, 0.6667, 0.149], ["Si", 0.3333, 0.0, 0.149], ["Si", 0.1667, 0.1667, 0.149], ["Si", 0.3333, 0.5, 0.149], ["Si", 0.5, 0.8333, 0.149], ["Si", 0.5, 0.3333, 0.149], ["Si", 0.6667, 0.6667, 0.149], ["Si", 0.8333, 0.0, 0.149], ["Si", 0.6667, 0.1667, 0.149], ["Si", 0.8333, 0.5, 0.149], ["Si", 0.0, 0.8333, 0.149], ["Si", 0.0, 0.3333, 0.149], ["C", 1.0, 0.5, 0.1613], ["C", 0.1667, 0.8333, 0.1613], ["C", 0.0, 0.0, 0.1613], ["C", 0.1667, 0.3333, 0.1613], ["C", 0.3333, 0.6667, 0.1613], ["C", 0.3333, 0.1667, 0.1613], ["C", 0.5, 0.5, 0.1613], ["C", 0.6667, 0.8333, 0.1613], ["C", 0.5, 1.0, 0.1613], ["C", 0.6667, 0.3333, 0.1613], ["C", 0.8333, 0.6667, 0.1613], ["C", 0.8333, 0.1667, 0.1613], ["Si", 1.0, 0.5, 0.1986], ["Si", 0.1667, 0.8333, 0.1986], ["Si", 0.0, 0.0, 0.1986], ["Si", 0.1667, 0.3333, 0.1986], ["Si", 0.3333, 0.6667, 0.1986], ["Si", 0.3333, 0.1667, 0.1986], ["Si", 0.5, 0.5, 0.1986], ["Si", 0.6667, 0.8333, 0.1986], ["Si", 0.5, 1.0, 0.1986], ["Si", 0.6667, 0.3333, 0.1986], ["Si", 0.8333, 0.6667, 0.1986], ["Si", 0.8333, 0.1667, 0.1986], ["C", 0.1667, 0.6667, 0.211], ["C", 0.3333, 0.0, 0.211], ["C", 0.1667, 0.1667, 0.211], ["C", 0.3333, 0.5, 0.211], ["C", 0.5, 0.8333, 0.211], ["C", 0.5, 0.3333, 0.211], ["C", 0.6667, 0.6667, 0.211], ["C", 0.8333, 0.0, 0.211], ["C", 0.6667, 0.1667, 0.211], ["C", 0.8333, 0.5, 0.211], ["C", 0.0, 0.8333, 0.211], ["C", 0.0, 0.3333, 0.211], ["H", 0.1667, 0.6667, 0.2321], ["H", 0.3333, 0.0, 0.2321], ["H", 0.1667, 0.1667, 0.2321], ["H", 0.3333, 0.5, 0.2321], ["H", 0.5, 0.8333, 0.2321], ["H", 0.5, 0.3333, 0.2321], ["H", 0.6667, 0.6667, 0.2321], ["H", 0.8333, 0.0, 0.2321], ["H", 0.6667, 0.1667, 0.2321], ["H", 0.8333, 0.5, 0.2321], ["H", 0.0, 0.8333, 0.2321], ["H", 0.0, 0.3333, 0.2321], ["O", 0.9527, 0.4385, 0.7005], ["O", 0.3007, 0.1219, 0.7857], ["Ba", 0.1741, 0.4493, 0.6681], ["O", 0.8565, 0.1709, 0.9685], ["Ba", 0.9342, 0.3407, 0.8763], ["O", 0.8366, 0.6882, 0.5726], ["Sc", 0.9784, 0.6425, 0.9429], ["O", 0.956, 0.3007, 0.6292], ["O", 0.2799, 0.9602, 0.88], ["O", 0.6917, 0.6286, 0.6972], ["O", 0.4524, 0.0712, 0.6661], ["O", 0.9899, 0.2179, 0.7913], ["Ba", 0.7461, 0.1781, 0.6607], ["O", 0.5171, 0.996, 0.5729], ["O", 0.4882, 0.3366, 0.7153], ["Ba", 0.2635, 0.321, 0.7659], ["O", 0.5956, 0.5672, 0.7592], ["Ba", 0.8324, 0.8508, 0.7298], ["O", 0.6893, 0.3481, 0.5737], ["Ba", 0.9364, 0.2238, 0.7293], ["O", 0.2088, 0.8626, 0.6241], ["Sc", 0.1738, 0.6816, 0.5983], ["Sc", 0.5061, 0.533, 0.7198], ["O", 0.3386, 0.6809, 0.5741], ["O", 0.252, 0.6391, 0.6308], ["O", 0.1109, 0.0546, 0.7352], ["O", 0.9374, 0.897, 0.6287], ["O", 0.3333, 0.9074, 0.751], ["O", 0.0199, 0.5048, 0.5732], ["Ba", 0.5652, 0.3919, 0.662], ["O", 0.8371, 0.176, 0.5749], ["O", 0.0109, 0.4982, 0.8343], ["O", 0.6899, 0.1703, 0.741], ["Sc", 0.4969, 0.8263, 0.9498], ["Sc", 0.1851, 0.9612, 0.7599], ["Ba", 0.2383, 0.0695, 0.8332], ["O", 0.0079, 0.8053, 0.9179], ["O", 0.2591, 0.7528, 0.6824], ["O", 0.3306, 0.5931, 0.7784], ["Ba", 0.0884, 0.1659, 0.6118], ["Ba", 0.49, 0.9442, 0.865], ["O", 0.9708, 0.212, 0.9131], ["Ba", 0.9972, 0.6534, 0.66], ["Ba", 0.8033, 0.6482, 0.7981], ["O", 0.325, 0.656, 0.9671], ["Ba", 0.6719, 0.9035, 0.5931], ["O", 0.7125, 0.8654, 0.7893], ["O", 0.9882, 0.981, 0.5737], ["O", 0.0026, 0.4939, 0.9673], ["O", 0.3587, 0.9171, 0.824], ["Ba", 0.6131, 0.4739, 0.9361], ["O", 0.4787, 0.5055, 0.9682], ["Ba", 0.2668, 0.1389, 0.6916], ["O", 0.6638, 0.3338, 0.9675], ["Sc", 0.8652, 0.0275, 0.8115], ["O", 0.499, 0.9986, 0.9663], ["Sc", 0.5342, 0.7119, 0.7686], ["Sc", 0.9002, 0.3323, 0.8093], ["O", 0.5321, 0.7495, 0.731], ["O", 0.1608, 0.8289, 0.5725], ["Sc", 0.871, 0.3552, 0.5996], ["Sc", 0.0055, 0.8266, 0.5992], ["Ba", 0.5427, 0.1008, 0.784], ["O", 0.298, 0.3097, 0.651], ["O", 0.8097, 0.0252, 0.6969], ["Ba", 0.862, 0.9414, 0.9287], ["O", 0.5667, 0.9058, 0.9152], ["O", 0.2864, 0.4474, 0.7165], ["O", 0.3249, 0.1757, 0.5739], ["O", 0.9595, 0.934, 0.8316], ["O", 0.891, 0.4959, 0.9126], ["Ba", 0.7424, 0.423, 0.7353], ["O", 0.1508, 0.8065, 0.9666], ["Ba", 0.0326, 0.7547, 0.8728], ["Sc", 0.3608, 0.859, 0.6495], ["O", 0.7887, 0.1483, 0.8321], ["O", 0.1746, 0.342, 0.5738], ["O", 0.9468, 0.6137, 0.6118], ["O", 0.0161, 0.7692, 0.7705], ["Ba", 0.2152, 0.6413, 0.7281], ["O", 0.6313, 0.5838, 0.6272], ["O", 0.7095, 0.3489, 0.6245], ["O", 0.5702, 0.9133, 0.638], ["Ba", 0.5219, 0.9719, 0.712], ["O", 0.6683, 0.8356, 0.9673], ["O", 0.021, 0.0235, 0.9671], ["O", 0.3336, 0.1924, 0.9664], ["Ba", 0.3736, 0.506, 0.6075], ["Ba", 0.4505, 0.1199, 0.6068], ["Ba", 0.7247, 0.8114, 0.6593], ["O", 0.5438, 0.5181, 0.5729], ["Ba", 0.2653, 0.0005, 0.9325], ["O", 0.7806, 0.39, 0.7895], ["Sc", 0.7156, 0.522, 0.599], ["Ba", 0.7268, 0.2014, 0.9339], ["O", 0.8283, 0.6546, 0.9662], ["Ba", 0.1251, 0.3363, 0.95], ["Ba", 0.1954, 0.6961, 0.7999]]}, "structure_after_r2scan": {"lattice_angstrom": [[9.228, 5.328, 0.0], [-9.228, 5.328, 0.0], [0.0, 0.0, 50.712]], "sites_fractional": [["Si", 0.0022, 0.4987, 0.5406], ["Si", 0.1663, 0.8325, 0.5403], ["Si", 0.0017, 0.9966, 0.5415], ["Si", 0.1643, 0.3306, 0.5418], ["Si", 0.3308, 0.664, 0.5416], ["Si", 0.3309, 0.1696, 0.5419], ["Si", 0.5026, 0.4995, 0.5411], ["Si", 0.6677, 0.8328, 0.5312], ["Si", 0.5005, 0.0037, 0.541], ["Si", 0.6684, 0.3358, 0.5409], ["Si", 0.836, 0.6701, 0.5402], ["Si", 0.8324, 0.1705, 0.5426], ["C", 0.1679, 0.6664, 0.5281], ["C", 0.3331, 0.0013, 0.5288], ["C", 0.1638, 0.165, 0.5283], ["C", 0.3344, 0.4995, 0.5292], ["C", 0.4989, 0.8329, 0.5283], ["C", 0.5008, 0.3337, 0.5284], ["C", 0.6677, 0.6658, 0.527], ["C", 0.835, 0.0027, 0.5291], ["C", 0.6674, 0.1683, 0.5285], ["C", 0.8355, 0.5025, 0.5284], ["C", 0.0009, 0.8334, 0.5275], ["C", 0.9987, 0.3316, 0.5283], ["Si", 0.1664, 0.6658, 0.4911], ["Si", 0.3333, 0.0011, 0.4914], ["Si", 0.1664, 0.1661, 0.4914], ["Si", 0.3327, 0.499, 0.4916], ["Si", 0.4985, 0.8329, 0.4901], ["Si", 0.4994, 0.3327, 0.4913], ["Si", 0.6665, 0.6652, 0.4897], ["Si", 0.835, 0.0021, 0.4904], ["Si", 0.667, 0.1679, 0.4913], ["Si", 0.8343, 0.5005, 0.4912], ["Si", 0.0009, 0.8334, 0.4908], ["Si", 0.9993, 0.3329, 0.4913], ["C", 0.1667, 0.5, 0.4784], ["C", 0.3333, 0.8333, 0.4784], ["C", 0.1667, 1.0, 0.4784], ["C", 0.3333, 0.3333, 0.4784], ["C", 0.5, 0.6667, 0.4784], ["C", 0.5, 0.1667, 0.4784], ["C", 0.6667, 0.5, 0.4784], ["C", 0.8333, 0.8333, 0.4784], ["C", 0.6667, 1.0, 0.4784], ["C", 0.8333, 0.3333, 0.4784], ["C", 0.0, 0.6667, 0.4784], ["C", 0.0, 0.1667, 0.4784], ["Si", 0.1667, 0.5, 0.4411], ["Si", 0.3333, 0.8333, 0.4411], ["Si", 0.1667, 1.0, 0.4411], ["Si", 0.3333, 0.3333, 0.4411], ["Si", 0.5, 0.6667, 0.4411], ["Si", 0.5, 0.1667, 0.4411], ["Si", 0.6667, 0.5, 0.4411], ["Si", 0.8333, 0.8333, 0.4411], ["Si", 0.6667, 1.0, 0.4411], ["Si", 0.8333, 0.3333, 0.4411], ["Si", 0.0, 0.6667, 0.4411], ["Si", 0.0, 0.1667, 0.4411], ["C", 0.1667, 0.6667, 0.4287], ["C", 0.3333, 0.0, 0.4287], ["C", 0.1667, 0.1667, 0.4287], ["C", 0.3333, 0.5, 0.4287], ["C", 0.5, 0.8333, 0.4287], ["C", 0.5, 0.3333, 0.4287], ["C", 0.6667, 0.6667, 0.4287], ["C", 0.8333, 0.0, 0.4287], ["C", 0.6667, 0.1667, 0.4287], ["C", 0.8333, 0.5, 0.4287], ["C", 0.0, 0.8333, 0.4287], ["C", 0.0, 0.3333, 0.4287], ["Si", 0.1667, 0.6667, 0.3914], ["Si", 0.3333, 0.0, 0.3914], ["Si", 0.1667, 0.1667, 0.3914], ["Si", 0.3333, 0.5, 0.3914], ["Si", 0.5, 0.8333, 0.3914], ["Si", 0.5, 0.3333, 0.3914], ["Si", 0.6667, 0.6667, 0.3914], ["Si", 0.8333, 0.0, 0.3914], ["Si", 0.6667, 0.1667, 0.3914], ["Si", 0.8333, 0.5, 0.3914], ["Si", 0.0, 0.8333, 0.3914], ["Si", 0.0, 0.3333, 0.3914], ["C", 1.0, 0.5, 0.3791], ["C", 0.1667, 0.8333, 0.3791], ["C", 0.0, 0.0, 0.3791], ["C", 0.1667, 0.3333, 0.3791], ["C", 0.3333, 0.6667, 0.3791], ["C", 0.3333, 0.1667, 0.3791], ["C", 0.5, 0.5, 0.3791], ["C", 0.6667, 0.8333, 0.3791], ["C", 0.5, 1.0, 0.3791], ["C", 0.6667, 0.3333, 0.3791], ["C", 0.8333, 0.6667, 0.3791], ["C", 0.8333, 0.1667, 0.3791], ["Si", 1.0, 0.5, 0.3418], ["Si", 0.1667, 0.8333, 0.3418], ["Si", 0.0, 0.0, 0.3418], ["Si", 0.1667, 0.3333, 0.3418], ["Si", 0.3333, 0.6667, 0.3418], ["Si", 0.3333, 0.1667, 0.3418], ["Si", 0.5, 0.5, 0.3418], ["Si", 0.6667, 0.8333, 0.3418], ["Si", 0.5, 1.0, 0.3418], ["Si", 0.6667, 0.3333, 0.3418], ["Si", 0.8333, 0.6667, 0.3418], ["Si", 0.8333, 0.1667, 0.3418], ["C", 0.1667, 0.6667, 0.3294], ["C", 0.3333, 0.0, 0.3294], ["C", 0.1667, 0.1667, 0.3294], ["C", 0.3333, 0.5, 0.3294], ["C", 0.5, 0.8333, 0.3294], ["C", 0.5, 0.3333, 0.3294], ["C", 0.6667, 0.6667, 0.3294], ["C", 0.8333, 0.0, 0.3294], ["C", 0.6667, 0.1667, 0.3294], ["C", 0.8333, 0.5, 0.3294], ["C", 0.0, 0.8333, 0.3294], ["C", 0.0, 0.3333, 0.3294], ["H", 0.1667, 0.6667, 0.3083], ["H", 0.3333, 0.0, 0.3083], ["H", 0.1667, 0.1667, 0.3083], ["H", 0.3333, 0.5, 0.3083], ["H", 0.5, 0.8333, 0.3083], ["H", 0.5, 0.3333, 0.3083], ["H", 0.6667, 0.6667, 0.3083], ["H", 0.8333, 0.0, 0.3083], ["H", 0.6667, 0.1667, 0.3083], ["H", 0.8333, 0.5, 0.3083], ["H", 0.0, 0.8333, 0.3083], ["H", 0.0, 0.3333, 0.3083], ["Si", 0.9986, 0.4988, 0.9996], ["Si", 0.1605, 0.8264, 0.9984], ["Si", 0.0011, 1.0, 0.9984], ["Si", 0.1666, 0.3325, 0.0103], ["Si", 0.3266, 0.6637, 0.9993], ["Si", 0.3366, 0.1747, 0.9975], ["Si", 0.4967, 0.5008, 0.9999], ["Si", 0.666, 0.8322, 0.9997], ["Si", 0.4973, 0.0004, 0.9989], ["Si", 0.6662, 0.3331, 0.9996], ["Si", 0.829, 0.6628, 0.9991], ["Si", 0.8338, 0.1616, 1.0], ["C", 0.164, 0.6645, 0.0124], ["C", 0.3294, 0.0004, 0.0102], ["C", 0.1673, 0.1654, 0.0126], ["C", 0.3321, 0.5017, 0.0134], ["C", 0.4969, 0.8319, 0.0115], ["C", 0.5005, 0.3353, 0.0121], ["C", 0.6649, 0.6659, 0.0121], ["C", 0.8337, 0.9971, 0.0122], ["C", 0.6663, 0.1651, 0.0116], ["C", 0.8328, 0.4988, 0.0122], ["C", 0.9972, 0.8314, 0.0113], ["C", 0.9979, 0.3319, 0.013], ["Si", 0.1662, 0.667, 0.0494], ["Si", 0.3327, 0.0002, 0.0484], ["Si", 0.1669, 0.1649, 0.0504], ["Si", 0.3343, 0.5016, 0.0508], ["Si", 0.4991, 0.8334, 0.049], ["Si", 0.5006, 0.3335, 0.0492], ["Si", 0.6671, 0.6664, 0.0493], ["Si", 0.8328, 0.9985, 0.0493], ["Si", 0.6661, 0.1657, 0.0491], ["Si", 0.8333, 0.5005, 0.0493], ["Si", 0.9988, 0.8325, 0.0488], ["Si", 0.9984, 0.3333, 0.0507], ["C", 0.1667, 0.5, 0.062], ["C", 0.3333, 0.8333, 0.062], ["C", 0.1667, 1.0, 0.062], ["C", 0.3333, 0.3333, 0.062], ["C", 0.5, 0.6667, 0.062], ["C", 0.5, 0.1667, 0.062], ["C", 0.6667, 0.5, 0.062], ["C", 0.8333, 0.8333, 0.062], ["C", 0.6667, 1.0, 0.062], ["C", 0.8333, 0.3333, 0.062], ["C", 0.0, 0.6667, 0.062], ["C", 0.0, 0.1667, 0.062], ["Si", 0.1667, 0.5, 0.0993], ["Si", 0.3333, 0.8333, 0.0993], ["Si", 0.1667, 1.0, 0.0993], ["Si", 0.3333, 0.3333, 0.0993], ["Si", 0.5, 0.6667, 0.0993], ["Si", 0.5, 0.1667, 0.0993], ["Si", 0.6667, 0.5, 0.0993], ["Si", 0.8333, 0.8333, 0.0993], ["Si", 0.6667, 1.0, 0.0993], ["Si", 0.8333, 0.3333, 0.0993], ["Si", 0.0, 0.6667, 0.0993], ["Si", 0.0, 0.1667, 0.0993], ["C", 0.1667, 0.6667, 0.1117], ["C", 0.3333, 0.0, 0.1117], ["C", 0.1667, 0.1667, 0.1117], ["C", 0.3333, 0.5, 0.1117], ["C", 0.5, 0.8333, 0.1117], ["C", 0.5, 0.3333, 0.1117], ["C", 0.6667, 0.6667, 0.1117], ["C", 0.8333, 0.0, 0.1117], ["C", 0.6667, 0.1667, 0.1117], ["C", 0.8333, 0.5, 0.1117], ["C", 0.0, 0.8333, 0.1117], ["C", 0.0, 0.3333, 0.1117], ["Si", 0.1667, 0.6667, 0.149], ["Si", 0.3333, 0.0, 0.149], ["Si", 0.1667, 0.1667, 0.149], ["Si", 0.3333, 0.5, 0.149], ["Si", 0.5, 0.8333, 0.149], ["Si", 0.5, 0.3333, 0.149], ["Si", 0.6667, 0.6667, 0.149], ["Si", 0.8333, 0.0, 0.149], ["Si", 0.6667, 0.1667, 0.149], ["Si", 0.8333, 0.5, 0.149], ["Si", 0.0, 0.8333, 0.149], ["Si", 0.0, 0.3333, 0.149], ["C", 1.0, 0.5, 0.1613], ["C", 0.1667, 0.8333, 0.1613], ["C", 0.0, 0.0, 0.1613], ["C", 0.1667, 0.3333, 0.1613], ["C", 0.3333, 0.6667, 0.1613], ["C", 0.3333, 0.1667, 0.1613], ["C", 0.5, 0.5, 0.1613], ["C", 0.6667, 0.8333, 0.1613], ["C", 0.5, 1.0, 0.1613], ["C", 0.6667, 0.3333, 0.1613], ["C", 0.8333, 0.6667, 0.1613], ["C", 0.8333, 0.1667, 0.1613], ["Si", 1.0, 0.5, 0.1986], ["Si", 0.1667, 0.8333, 0.1986], ["Si", 0.0, 0.0, 0.1986], ["Si", 0.1667, 0.3333, 0.1986], ["Si", 0.3333, 0.6667, 0.1986], ["Si", 0.3333, 0.1667, 0.1986], ["Si", 0.5, 0.5, 0.1986], ["Si", 0.6667, 0.8333, 0.1986], ["Si", 0.5, 1.0, 0.1986], ["Si", 0.6667, 0.3333, 0.1986], ["Si", 0.8333, 0.6667, 0.1986], ["Si", 0.8333, 0.1667, 0.1986], ["C", 0.1667, 0.6667, 0.211], ["C", 0.3333, 0.0, 0.211], ["C", 0.1667, 0.1667, 0.211], ["C", 0.3333, 0.5, 0.211], ["C", 0.5, 0.8333, 0.211], ["C", 0.5, 0.3333, 0.211], ["C", 0.6667, 0.6667, 0.211], ["C", 0.8333, 0.0, 0.211], ["C", 0.6667, 0.1667, 0.211], ["C", 0.8333, 0.5, 0.211], ["C", 0.0, 0.8333, 0.211], ["C", 0.0, 0.3333, 0.211], ["H", 0.1667, 0.6667, 0.2321], ["H", 0.3333, 0.0, 0.2321], ["H", 0.1667, 0.1667, 0.2321], ["H", 0.3333, 0.5, 0.2321], ["H", 0.5, 0.8333, 0.2321], ["H", 0.5, 0.3333, 0.2321], ["H", 0.6667, 0.6667, 0.2321], ["H", 0.8333, 0.0, 0.2321], ["H", 0.6667, 0.1667, 0.2321], ["H", 0.8333, 0.5, 0.2321], ["H", 0.0, 0.8333, 0.2321], ["H", 0.0, 0.3333, 0.2321], ["O", 0.8926, 0.4039, 0.7001], ["O", 0.2325, 0.0773, 0.786], ["Ba", 0.13, 0.4311, 0.6668], ["O", 0.8577, 0.1668, 0.9684], ["Ba", 0.9069, 0.2989, 0.876], ["O", 0.8267, 0.6809, 0.5722], ["Sc", 0.9683, 0.631, 0.9444], ["O", 0.9223, 0.2906, 0.63], ["O", 0.2565, 0.9431, 0.8813], ["O", 0.6283, 0.6078, 0.6968], ["O", 0.4091, 0.0461, 0.6659], ["O", 0.9192, 0.179, 0.7895], ["Ba", 0.7044, 0.1667, 0.6609], ["O", 0.5055, 0.9944, 0.5726], ["O", 0.4379, 0.3106, 0.7136], ["Ba", 0.1978, 0.2806, 0.7658], ["O", 0.5271, 0.5272, 0.7588], ["Ba", 0.7669, 0.8194, 0.7306], ["O", 0.682, 0.3465, 0.5731], ["Ba", 0.8818, 0.1957, 0.7286], ["O", 0.1809, 0.8406, 0.6234], ["Sc", 0.1575, 0.6663, 0.5974], ["Sc", 0.443, 0.5003, 0.7195], ["O", 0.3337, 0.6751, 0.574], ["O", 0.237, 0.6239, 0.6296], ["O", 0.051, 0.0167, 0.734], ["O", 0.9198, 0.8738, 0.6297], ["O", 0.2723, 0.8747, 0.7497], ["O", 0.0101, 0.4948, 0.5729], ["Ba", 0.5264, 0.3787, 0.6619], ["O", 0.8278, 0.1691, 0.5751], ["O", 0.9635, 0.4508, 0.8348], ["O", 0.6323, 0.1416, 0.7412], ["Sc", 0.4905, 0.8232, 0.9498], ["Sc", 0.12, 0.9208, 0.759], ["Ba", 0.1734, 0.0191, 0.8338], ["O", 0.9845, 0.7851, 0.9186], ["O", 0.2134, 0.7245, 0.6816], ["O", 0.2634, 0.5516, 0.7792], ["Ba", 0.0403, 0.15, 0.6108], ["Ba", 0.4605, 0.9233, 0.8637], ["O", 0.9854, 0.2, 0.9117], ["Ba", 0.956, 0.6461, 0.6574], ["Ba", 0.7464, 0.6216, 0.7976], ["O", 0.3209, 0.6537, 0.9671], ["Ba", 0.62, 0.8681, 0.5925], ["O", 0.6505, 0.8272, 0.7872], ["O", 0.987, 0.9747, 0.5733], ["O", 0.9989, 0.4872, 0.9676], ["O", 0.2987, 0.8736, 0.8247], ["Ba", 0.5947, 0.4575, 0.9373], ["O", 0.4767, 0.5088, 0.9686], ["Ba", 0.2189, 0.1129, 0.6903], ["O", 0.6651, 0.332, 0.9676], ["Sc", 0.8016, 0.9885, 0.8094], ["O", 0.4972, 0.997, 0.9662], ["Sc", 0.4665, 0.6703, 0.7688], ["Sc", 0.8367, 0.2905, 0.8099], ["O", 0.4603, 0.7089, 0.7316], ["O", 0.154, 0.8216, 0.5724], ["Sc", 0.847, 0.3496, 0.5992], ["Sc", 0.9935, 0.818, 0.5983], ["Ba", 0.4785, 0.0647, 0.7831], ["O", 0.2602, 0.2935, 0.6505], ["O", 0.7488, 0.9937, 0.6973], ["Ba", 0.8513, 0.9285, 0.9297], ["O", 0.5586, 0.8954, 0.9145], ["O", 0.2219, 0.4073, 0.7171], ["O", 0.3253, 0.1788, 0.5734], ["O", 0.8982, 0.8901, 0.8259], ["O", 0.8903, 0.4832, 0.9118], ["Ba", 0.6865, 0.3942, 0.7356], ["O", 0.1425, 0.7995, 0.9664], ["Ba", 0.0141, 0.7074, 0.8766], ["Sc", 0.3249, 0.8349, 0.6493], ["O", 0.7288, 0.105, 0.8324], ["O", 0.1598, 0.3285, 0.5733], ["O", 0.9254, 0.5937, 0.6104], ["O", 0.9515, 0.7226, 0.7674], ["Ba", 0.1539, 0.6089, 0.7276], ["O", 0.6108, 0.577, 0.627], ["O", 0.6782, 0.3395, 0.6242], ["O", 0.5388, 0.9011, 0.637], ["Ba", 0.469, 0.9411, 0.7114], ["O", 0.6626, 0.835, 0.9673], ["O", 0.0233, 0.0203, 0.9669], ["O", 0.3372, 0.198, 0.9659], ["Ba", 0.3479, 0.4796, 0.6066], ["Ba", 0.424, 0.1022, 0.607], ["Ba", 0.693, 0.7993, 0.6585], ["O", 0.5336, 0.5185, 0.5726], ["Ba", 0.2392, 0.996, 0.9329], ["O", 0.7172, 0.354, 0.7918], ["Sc", 0.6945, 0.514, 0.5984], ["Ba", 0.7222, 0.1959, 0.9352], ["O", 0.8194, 0.6479, 0.9665], ["Ba", 0.1241, 0.3252, 0.9504], ["Ba", 0.1293, 0.6549, 0.8003]]}, "definitions": "The barrier for holes is the channel's valence edge less the insulator's, and that for electrons is the insulator's conduction edge less the channel's. By our own rule, the glass's valence edge passes over one filled level for every 20 anions, which in oxides usually puts it 0.2 to 0.7 eV under the highest, and with nitrogen can put it further. Its conduction edge passes over up to as many empty levels that are spread over fewer than ten atoms.", "run_times": ["r²SCAN and HSE06 on the channel's crystal (8 atoms): 8 s on 16 vCPUs (Intel Xeon).", "melt, quench and vibrations of the glass with PET-MAD, 6 runs (99 atoms): 1,649 to 1,700 s each on 4 vCPUs (AMD EPYC).", "r²SCAN relaxation of the glass in the DFT code, 6 runs (99 atoms): 242 to 866 s each on 16 vCPUs (AMD EPYC).", "levels of the glass in the DFT code, once with HSE06 and twice with dielectric-dependent PBE0, 6 runs (99 atoms): 362 to 1,234 s each on 16 vCPUs (AMD EPYC, Intel Xeon).", "melt and quench of the insulator on the channel with PET-MAD, 10 runs (266 atoms): 662 to 1,592 s each on 16 vCPUs (AMD EPYC, Intel Xeon).", "r²SCAN relaxation of the stack in the DFT code, 10 runs (362 atoms): 300 to 549 s each on 16 vCPUs (AMD EPYC, Intel Xeon)."]}